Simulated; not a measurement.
{"formula": "Ba8Pt4Sc3O18", "space_group": "Pm-3m", "property": "relaxed structure and formation energy", "method": {"name": "r²SCAN", "program": "dft", "known_error": "On oxides and halides in our tests, it missed measured formation enthalpies by 0.07 eV per atom and volumes by 1% on average. Its competing phases and elements may have used any of our builds. Put on one zero, their energies agreed within 0.13 meV per atom in nine of ten, but about one magnetic run in fifty ended in another state."}, "notes": ["A learned potential took the relaxation's first steps, and DFT finished it. No distortion of lower symmetry was looked for, except any that an order of spins or orbitals brings, so the crystal may be unstable against one.", "The values with spin–orbit coupling rest on a further run, with no atom moved and the spins started along c. All the others leave it out.", "The hull is built from a list of measured and predicted phases of these elements, in the same method. Most of those were relaxed by a learned potential and then loosely by DFT, which in a few left the potential's cell as it was.", "In our tests the cohesive energies of 22 transition metals missed by 0.4 eV per atom on average, and a compound carries its elements' errors in proportion.", "The states at the Fermi level are averaged over about 0.1 eV.", "A label such as Pt1 counts that element's sites, in the structure's order.", "The formation energy is relative to bcc Ba, fcc Pt, hcp Sc (ferromagnetic in r²SCAN, unlike the real metal; the moments lower that metal by about 40 meV per Sc atom) and O₂ molecules.", "Our list of phases has no other structure of this formula, so none was compared.", "The relaxed crystal is itself among the listed phases, one from the Materials Project.", "Without a U, r²SCAN can turn an insulating oxide or halide with moments into a metal.", "r²SCAN can give a metal moments that are too large, or that the real one lacks, and can choose the wrong order."], "caution": "Some of these results are doubtful; see the notes after them.", "values": {"formation_energy_eV_per_atom": -2.564, "energy_above_hull_meV_per_atom": 0, "cohesive_energy_eV_per_atom": 5.66, "band_gap_eV": 0.0, "states_at_fermi_level_per_eV_per_atom": 0.42, "unenhanced_sommerfeld_coefficient_mJ_per_K2_per_mol_of_atoms": 1.0, "density_g_per_cm3": 6.98, "volume_Å3_per_atom": 16.59, "magnetic_order": "ferromagnetic", "kind_of_order_is_decided_in_this_method": false, "net_moment_μB_per_formula_unit": 1.0, "formation_energy_with_spin_orbit_eV_per_atom": -2.571, "band_gap_with_spin_orbit_eV": 0.0, "states_at_fermi_level_with_spin_orbit_per_eV_per_atom": null, "dimensions_of_bonding": 3, "is_polar": false, "nearest_neighbours_Å": {"Pt–O": 2.0, "Sc–O": 2.09, "Ba–O": 2.77}, "neighbours": {"Ba": "9 O (3 at 2.77 and 6 at 2.90 Å)", "Pt1": "6 O at 2.00 Å [PtO₆ octahedron]", "Pt2": "4 O at 2.00 Å [PtO₄ square]", "Sc": "6 O at 2.09 Å [ScO₆ octahedron]", "O1": "1 Pt at 2.00 Å, 1 Sc at 2.09 Å (Pt–O–Sc 180°) and 4 Ba at 2.77 Å", "O2": "1 Pt at 2.00 Å, 1 Sc at 2.09 Å (Pt–O–Sc 180°) and 4 Ba at 2.90 Å"}, "shortest_distances_of_other_pairs_Å": {"Ba–Pt": 3.39, "Ba–Sc": 3.49, "Ba–Ba": 3.92}, "lowest_mixture_of_other_formulas": [{"formula": "Ba4Pt3O9", "space_group": "P1", "share_of_atoms": 0.424, "formation_energy_eV_per_atom": -1.93, "structure_is_from": "the Materials Project"}, {"formula": "Ba3Sc4O9", "space_group": "R-3", "share_of_atoms": 0.364, "formation_energy_eV_per_atom": -3.522, "structure_is_by_analogy": true}, {"formula": "Ba2PtO3", "space_group": "Immm", "share_of_atoms": 0.204, "formation_energy_eV_per_atom": -2.184, "structure_is_by_analogy": true}, {"formula": "Pt", "share_of_atoms": 0.008}], "energy_above_that_mixture_meV_per_atom": -18}, "structure": {"cell": {"a": 8.181}, "sites": [["Ba", "8g", 0.2393, 0.2393, 0.2393], ["Pt", "1a", 0, 0, 0], ["Pt", "3c", 0, 0.5, 0.5], ["Sc", "3d", 0.5, 0, 0], ["O", "6e", 0.245, 0, 0], ["O", "12h", 0.255, 0.5, 0]], "relaxed_in": "r²SCAN", "before_relaxation": {"source": "a calculated one from the Materials Project", "space_group": "Pm-3m", "cell": {"a": 8.277}, "sites": [["Ba", "8g", 0.2386, 0.2386, 0.2386], ["Pt", "1a", 0, 0, 0], ["Pt", "3c", 0, 0.5, 0.5], ["Sc", "3d", 0.5, 0, 0], ["O", "6e", 0.2455, 0, 0], ["O", "12h", 0.2546, 0.5, 0]]}}, "notes_on_the_results": {"notes": ["A rougher run with slight opposed spins ended close enough in energy to parallel spins that those may not be the lowest, so the kind of order isn't decided.", "Through its 9 O, Ba shares faces with 3 Ba, 1 Pt and 3 Sc, edges with 3 Ba and 3 Pt, and corners with 9 Ba. Through its 6 O, Pt1 shares faces with 8 Ba, and corners with 6 Sc. Through its 4 O, Pt2 shares edges with 8 Ba, and corners with 4 Sc. Through its 6 O, Sc shares faces with 8 Ba, and corners with 6 Pt.", "Its Fermi level lies less than 0.1 eV below a gap of about 0.6 eV, with 1 hole between them for every 33 atoms.", "No value is given for the states at the Fermi level with spin–orbit coupling, since the states vary too steeply with energy there for an average to describe them."]}, "run_times": {"relaxation_and_ground_state": ["The learned potential PET-MAD, first guess at the structure, which DFT may not use (33 atoms): 15 s on 4 vCPUs (AMD EPYC).", "r²SCAN single point, 4 runs (33 atoms): from 14 s (32 k-points, light settings) to 24 s (32 k-points, spin-polarised, light settings) on 4 vCPUs (AMD EPYC), summing to 80 s.", "r²SCAN single point, 5 runs: from 12 s (33 atoms, 256 k-points) to 30 s (66 atoms, 16 k-points, spin-polarised, light settings) on 16 vCPUs (AMD EPYC), summing to 95 s.", "r²SCAN relaxation, 2 runs (33 atoms, 5×5×5 k-mesh): 11 s (3 steps) and 19 s (spin-polarised, 4 steps) on 16 vCPUs (AMD EPYC).", "r²SCAN single point with band energies, 3 runs (33 atoms, 256 k-points, spin-polarised): from 26 s (bands at 12 k-points) to 47 s (bands at 36 k-points) on 16 vCPUs (AMD EPYC), summing to 1.7 min.", "r²SCAN single point with density of states (33 atoms, 32 k-points, 256-point k-mesh for the density of states, spin-polarised): 22 s on 16 vCPUs (AMD EPYC).", "r²SCAN+SOC single point with density of states (33 atoms, 32 k-points, 256-point k-mesh for the density of states): 92 s on 16 vCPUs (AMD EPYC).", "Together these used 98 vCPU-minutes."]}}